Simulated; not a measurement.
{"formula": "Pd8Cu2S", "space_group": "Immm", "property": "orbital make-up of the electronic states", "method": {"name": "r²SCAN, with Löwdin's projections of the states", "program": "our DFT code", "known_error": "In our tests on 61 crystals, our DFT code and VASP agreed within 0.05 eV on a centre and 1 point on a share nine times in ten, but another choice of orbitals often changes a share by 10 to 60% of itself, and typically moves a centre by 0.1 eV, or by 0.3 for an early metal's d and 0.7 for a metal's p."}, "notes": ["Our DFT code projects the states on free atoms' orbitals, made orthogonal by Löwdin's method, and our own script averages over energy, so counts and shares are approximate.", "A shell's centre is the mean energy of the middle 80% of its filled states, over all its element's atoms, and its marks are the means around their 10% and 90% points. Its count includes its share of the bonds, so a formally empty shell has one too.", "Energies are from the Fermi level, and states are counted down to −12 eV, or −17 for S 3p. A shell may have gaps between its marks, so its centre is a mean and needn't be a level. Weight in a distant band can pull a mark far out, and the centre too.", "Densities of states are of both spins, and are converged to about 5%, except beside narrow peaks and in dips. Those at the Fermi level are averaged over about 0.1 eV, so beside a steep edge they take in its tail.", "The rest of the states lies in shells that aren't named, such as most elements' outer s, or in no orbital, as between the atoms. Most metals' empty p shells aren't projected on, so their neighbours' counts and shares take in part of that weight."], "structure": {"cell": {"a": 4.447, "b": 5.528, "c": 13.061}, "sites": [["Pd", "4g", 0, 0.2558, 0], ["Pd", "4i", 0, 0, 0.1883], ["Pd", "8l", 0, 0.2422, 0.3642], ["Cu", "4j", 0.5, 0, 0.3147], ["S", "2b", 0, 0.5, 0.5]], "relaxed_in": "r²SCAN", "starting_structure": "a calculated one from the Alexandria database"}, "values": {"filled_shells": {"Pd 4d": {"electrons_per_atom": 9.3, "centre_eV": -2.59, "lower_mark_eV": -4.6, "upper_mark_eV": -0.6}, "Cu 3d": {"electrons_per_atom": 9.8, "centre_eV": -1.86, "lower_mark_eV": -3.5, "upper_mark_eV": -0.7}, "S 3p": {"electrons_per_atom": 4.1, "centre_eV": -6.4, "lower_mark_eV": -7.5, "upper_mark_eV": -1.6}}, "states_at_the_fermi_level_per_eV_per_atom": 0.63, "mean_states_per_eV_per_atom_in_ranges_from_the_fermi_level": {"−1.5 to 0 eV": 1.78, "−0.3 to 0 eV": 0.95, "0 to 0.3 eV": 0.46, "0 to 1.5 eV": 0.34}, "shares_at_the_fermi_level_percent": {"Pd 4d": 69, "Cu 3d": 9, "S 3p": 8, "the rest": 14}, "states_at_the_fermi_level_per_eV_per_atom_of_its_element": {"Pd 4d": 0.6, "Cu 3d": 0.33, "S 3p": 0.55}}, "ground_state": {"method": "r²SCAN", "program": "our DFT code", "energy_above_hull_meV_per_atom": 64, "magnetic_order": "none"}, "notes_on_the_results": {"notes": ["Within 1.5 eV of the Fermi level the density of states, per eV and atom and averaged over about 0.1 eV, is highest (2.60) at −0.75 eV. Within 1.5 eV of the Fermi level it is lowest (0.15) at +1.20 eV."]}, "run_times": {"this_property": ["Our DFT code, r²SCAN single point with density of states (11 atoms, 9×9×9 k-mesh, 16×16×16 k-mesh for the density of states): 72 s on 16 vCPUs (Intel Xeon)."]}}